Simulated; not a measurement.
{"series": "Loss of vinyl from Hf(vinyl)Z3 as a radical, in the gas", "what_changes": "the ligand Z, which stays", "about": "These values are gathered from the members' own records, and the series may have further members that aren't given here. A pair of members is compared in the methods that have both. The methods disagree on it if two put it in opposite orders, each by more than any stated margin, and it's otherwise too close to tell if one is within that margin. Signs are counted likewise. A percentage is null where the mean size is within the margin. Agreement between methods doesn't show that they're right.", "quantities": [{"quantity": "the reaction's enthalpy at 298 K, in kJ/mol", "methods_and_checks": ["Single points, in Gaussian bases, on PBE0-D3(BJ) structures, with shared vibrational and spin–orbit terms. CCSD(T) is in a triple-zeta basis, with MP2's correction to quadruple zeta. A member may never have been made. The check that follows covers only the members that are marked as within it. On 30 measured transition metals' bond enthalpies (nearly all to F, Cl or methyl, and none of them to Zr or Hf), ωB97M-V is off by a mean of 18 kJ/mol (4.8%), and passes the marks that were set beforehand."], "members": [{"member": "Hf(vinyl)4 (Z = vinyl, vinyl)", "ωB97M-V": 352.9, "PBE0-D3(BJ)": 335.8, "r²SCAN-D4": 325.4, "ωB97M(2)": 351.0, "CCSD(T)": 347.8}, {"member": "Hf(vinyl)Cl3 (Z = Cl)", "ωB97M-V": 355.6, "PBE0-D3(BJ)": 346.7, "r²SCAN-D4": 335.6, "ωB97M(2)": 359.5, "CCSD(T)": 354.2}, {"member": "Hf(vinyl)(NMe2)3 (Z = NMe2, dimethylamido)", "ωB97M-V": 379.0, "PBE0-D3(BJ)": 359.5, "r²SCAN-D4": 345.8, "ωB97M(2)": 379.0, "CCSD(T)": 371.7}, {"member": "Hf(vinyl)(OMe)3 (Z = OMe, methoxo)", "ωB97M-V": 359.9, "PBE0-D3(BJ)": 343.5, "r²SCAN-D4": 330.1, "ωB97M(2)": 358.9, "CCSD(T)": 354.9}], "agreement": {"margin": 4.0, "all methods": {"on_each_member's_sign": {"agree": 4, "disagree": 0}, "on_each_pair's_order": {"agree": 4, "disagree": 1, "too_close_to_tell": 1}}, "PBE0-D3(BJ) against ωB97M-V": {"on_each_member's_sign": {"agree": 4, "disagree": 0}, "on_each_pair's_order": {"agree": 4, "disagree": 0, "too_close_to_tell": 2}, "mean_difference": -15.5, "mean_absolute_difference_as_percent_of_the_mean_size": 4.3, "mean_absolute_difference_in_changes_between_members_as_percent_of_their_mean_size": 39.3}, "r²SCAN-D4 against ωB97M-V": {"on_each_member's_sign": {"agree": 4, "disagree": 0}, "on_each_pair's_order": {"agree": 4, "disagree": 1, "too_close_to_tell": 1}, "mean_difference": -27.6, "mean_absolute_difference_as_percent_of_the_mean_size": 7.6, "mean_absolute_difference_in_changes_between_members_as_percent_of_their_mean_size": 50.7}, "ωB97M(2) against ωB97M-V": {"on_each_member's_sign": {"agree": 4, "disagree": 0}, "on_each_pair's_order": {"agree": 4, "disagree": 0, "too_close_to_tell": 2}, "mean_difference": 0.25, "mean_absolute_difference_as_percent_of_the_mean_size": 0.5, "mean_absolute_difference_in_changes_between_members_as_percent_of_their_mean_size": 22.3}, "CCSD(T) against ωB97M-V": {"on_each_member's_sign": {"agree": 4, "disagree": 0}, "on_each_pair's_order": {"agree": 4, "disagree": 0, "too_close_to_tell": 2}, "mean_difference": -4.7, "mean_absolute_difference_as_percent_of_the_mean_size": 1.3, "mean_absolute_difference_in_changes_between_members_as_percent_of_their_mean_size": 21.5}}}, {"quantity": "the length of the bond that breaks, in Å", "methods_and_checks": ["Relaxed in PBE0-D3(BJ), in the DFT code. On 33 measured gas-phase bond lengths, PBE0-D3(BJ) is off by a mean of 0.009 Å (0.5%), and passes the marks that were set beforehand."], "members": [{"member": "Hf(vinyl)4 (Z = vinyl, vinyl)", "PBE0-D3(BJ)": 2.177}, {"member": "Hf(vinyl)Cl3 (Z = Cl)", "PBE0-D3(BJ)": 2.157}, {"member": "Hf(vinyl)(NMe2)3 (Z = NMe2, dimethylamido)", "PBE0-D3(BJ)": 2.234}, {"member": "Hf(vinyl)(OMe)3 (Z = OMe, methoxo)", "PBE0-D3(BJ)": 2.218}]}]}